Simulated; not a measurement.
{"formula": "Ta4Co5As5", "space_group": "I-4", "property": "Seebeck coefficient against doping and temperature", "of": {"carriers": "holes"}, "method": {"name": "Boltzmann equation at a constant relaxation time, on r²SCAN's bands with spin–orbit coupling", "program": "The DFT code and BoltzTraP2 26.3.1", "known_error": "In our only tests with gaps over 1 eV in r²SCAN, on three oxides and TiCoSb, whose gaps reach 2.2 eV, it fell short of all 14 measured coefficients, typically by a third."}, "notes": ["BoltzTraP2 interpolated the bands from 227 k-points that symmetry leaves distinct, and misses further points near the edges by about 2 meV.", "Each mass is that of one parabolic band with as many holes and the same conductivity or Seebeck coefficient. Those are of the holes alone, and count the undoped crystal's own among them.", "The values without an axis are for grains of all orientations side by side.", "While one sign of carrier conducts, the coefficient depends on how the relaxation time changes with energy, and not on its length. The second set of values has scattering in proportion to the density of states, which in doped crystals missed measurements by more, nearly always falling short, and sometimes had the wrong sign.", "Doping only moves the Fermi level in the static crystal's bands, which is crude at 10²¹ per cm³. Phonon drag and polarons are left out, and whether the crystal can be so doped or so heated isn't calculated.", "The remaining notes are on the crystal's structure and ground state.", "The gap in r²SCAN is typically 20 to 30% too narrow, by our tests."], "caution": "Some of these results are doubtful; see the notes after them.", "values": {"net_doping_per_cm3": [1e+18, 1e+19, 1e+20, 1e+21], "seebeck_coefficient_microvolt_per_K": {"300 K": [790, 592, 394, 199], "600 K": [846, 647, 449, 250], "900 K": [-231, 630, 473, 274]}, "seebeck_coefficient_with_scattering_by_density_of_states_microvolt_per_K": {"300 K": [745, 546, 349, 162], "600 K": [828, 630, 432, 237], "900 K": [-624, 548, 480, 286]}, "seebeck_coefficient_by_axis_microvolt_per_K": {"a": {"300 K": [801, 603, 404, 209], "600 K": [856, 658, 459, 261], "900 K": [-355, 621, 479, 280]}, "c": {"300 K": [783, 585, 387, 192], "600 K": [838, 640, 442, 243], "900 K": [-96, 637, 469, 270]}}, "conductivity_over_relaxation_time_1e18_per_ohm_m_s": {"300 K": [0.0038, 0.038, 0.38, 3.4], "600 K": [0.0024, 0.024, 0.24, 2.2], "900 K": [0.0055, 0.018, 0.17, 1.7]}, "conductivity_over_relaxation_time_by_axis_1e18_per_ohm_m_s": {"a": {"300 K": [0.0021, 0.021, 0.21, 2.0], "600 K": [0.0015, 0.015, 0.15, 1.4], "900 K": [0.0043, 0.012, 0.11, 1.1]}, "c": {"300 K": [0.0072, 0.072, 0.71, 6.3], "600 K": [0.0042, 0.042, 0.42, 3.9], "900 K": [0.0079, 0.031, 0.3, 2.9]}}, "undoped_seebeck_coefficient_microvolt_per_K": {"900 K": -662}, "undoped_seebeck_coefficient_with_scattering_by_density_of_states_microvolt_per_K": {"900 K": -777}, "undoped_seebeck_coefficient_by_axis_microvolt_per_K": {"a": {"900 K": -708}, "c": {"900 K": -602}}, "undoped_conductivity_over_relaxation_time_1e18_per_ohm_m_s": {"900 K": 0.0085}, "undoped_conductivity_over_relaxation_time_by_axis_1e18_per_ohm_m_s": {"a": {"900 K": 0.0072}, "c": {"900 K": 0.011}}, "undoped_carriers_of_each_sign_per_cm3": {"900 K": 5.6e+17}, "fermi_level_below_the_valence_band_top_eV": {"300 K": [-0.19, -0.13, -0.07, 0.0], "600 K": [-0.42, -0.31, -0.19, -0.06], "900 K": [-0.66, -0.5, -0.32, -0.14]}, "conductivity_mass_in_electron_masses": {"300 K": [7.4, 7.4, 7.5, 8.2], "600 K": [12, 12, 12, 13], "900 K": [16, 16, 16, 17]}, "seebeck_mass_in_electron_masses": {"300 K": [9.9, 9.9, 9.9, 9.5], "600 K": [7.6, 7.7, 7.6, 7.3], "900 K": [6.2, 6.2, 6.2, 6.0]}, "highest_power_factor_over_relaxation_time_1e10_W_per_m_K2_s": {"300 K": 14, "600 K": 14, "900 K": 13}, "doping_at_that_power_factor_per_cm3": {"300 K": 1e+21, "600 K": 1e+21, "900 K": 1e+21}, "seebeck_coefficient_at_that_power_factor_microvolt_per_K": {"300 K": 199, "600 K": 250, "900 K": 274}, "gap_of_these_bands_eV": 1.34}, "structure": {"cell": {"a": 8.854, "c": 5.656}, "sites": [["Ta", "8g", 0.0979, 0.2003, 0.2517], ["Co", "2a", 0, 0, 0], ["Co", "8g", 0.1061, 0.7095, 0.4876], ["As", "2c", 0, 0.5, 0.25], ["As", "8g", 0.0946, 0.2124, 0.7512]], "relaxed_in": "r²SCAN", "starting_structure": "a calculated one from the Open Quantum Materials Database"}, "ground_state": {"method": "r²SCAN", "program": "dft", "energy_above_hull_meV_per_atom": 0, "magnetic_order": "none"}, "notes_on_the_results": {"notes": ["The undoped crystal's own electrons and holes change the coefficient by 10 μV/K or more up to 10¹⁹ per cm³ at 900 K, and the second set's often at heavier doping and lower temperature too. Those values, of which some even have their sign reversed, hang on the gap, and on giving electrons and holes the same relaxation time. r²SCAN usually makes a gap too narrow. HSE06 gives these bands a gap of 1.81 eV.", "The holes are so heavy that they may hop rather than move in bands, which the calculation assumes.", "The bands have a gap of 1.34 eV, against a gap of 1.36 eV without spin–orbit coupling.", "Within 0.3 eV of their top, the valence bands have maxima at a point near k = (0.02, 0.02, 0.57) (2 valleys), at a point near k = (0.58, 0.23, 0.43) (8 valleys, in one spin–orbit branch, 0.04 eV lower), at Γ (one valley, in one spin–orbit branch, 0.07 eV lower), at a point near k = (0.69, 0.25, 0.37) (8 valleys, in one spin–orbit branch, 0.08 eV lower) and further off at other points. Here k is in the reciprocal axes of the conventional cell. Valleys with a barrier of under 15 meV between them count as one. Where the coupling parts the spins, a valley that is named for a point may lie beside it.", "The undoped values hang on the gap, and the coefficient above all on the assumption that electrons and holes have the same relaxation time. At 300 and 600 K the gap is too wide for the sums to give them.", "The highest power factor is sought among the dopings of 10¹⁷ to 10²¹ per cm³ that give the coefficient the carriers' own sign, and leave the Fermi level within 0.5 eV of the gap. At 300, 600 and 900 K it is still rising at one of those limits."]}, "run_times": {"this_property": ["r²SCAN+SOC single point with band energies, 4 runs (14 atoms, 45 k-points): from 34 s (bands at 31 k-points) to 90 s (bands at 89 k-points) on 16 vCPUs, summing to 3.8 min.", "BoltzTraP2, band interpolation and Boltzmann transport (14 atoms, 40 bands, 227 irreducible k-points): 9 s on 4 vCPUs (Intel Xeon).", "BoltzTraP2, band interpolation and search for valleys (14 atoms, 40 bands, 227 irreducible k-points): 4 s on 4 vCPUs (Intel Xeon).", "Together these used 61 vCPU-minutes."]}}